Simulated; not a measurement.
{"formula": "RbNaLi6Si2O8", "space_group": "C2/m", "property": "orbital make-up of the electronic states", "method": {"name": "r²SCAN, with Löwdin's projections of the states", "program": "our DFT code", "known_error": "In our tests on 61 crystals, our DFT code and VASP agreed within 0.05 eV on a centre and 1 point on a share nine times in ten, but another choice of orbitals often changes a share by 10 to 60% of itself, and typically moves a centre by 0.1 eV, or by 0.3 for an early metal's d and 0.7 for a metal's p."}, "notes": ["Our DFT code projects the states on free atoms' orbitals, made orthogonal by Löwdin's method, and our own script averages over energy, so counts and shares are approximate.", "A shell's centre is the mean energy of the middle 80% of its filled states, over all its element's atoms, and its marks are the means around their 10% and 90% points. Its count includes its share of the bonds, so a formally empty shell has one too.", "What a shell has below the lowest energy that is counted, as in the 2s bands of N, O and F, is left out, so its count can be short.", "Energies are from the valence-band top, and states are counted down to −12 eV, or −17 for Rb 4p. A shell may have gaps between its marks, so its centre is a mean and needn't be a level. Weight in a distant band can pull a mark far out, and the centre too.", "The shares of the highest filled and the lowest empty state are means over any states that are degenerate with them. Those within 0.3 eV can differ, since a flatter band nearby can outweigh that state.", "These states are calculated without spin–orbit coupling, which would split Rb 4p.", "The remaining notes are on the crystal's structure and ground state.", "The gap in r²SCAN is typically 20 to 30% too narrow, by our tests."], "caution": "Some of these results are doubtful; see the notes after them.", "structure": {"cell": {"a": 15.65, "b": 6.291, "c": 7.775, "beta": 90.53}, "sites": [["Rb", "4i", 0.2447, 0, 0.4693], ["Na", "4g", 0, 0.252, 0], ["Li", "4i", 0.0671, 0, 0.2839], ["Li", "4i", 0.3587, 0, 0.1345], ["Li", "8j", 0.0715, 0.2534, 0.6276], ["Li", "8j", 0.1866, 0.2574, 0.1385], ["Si", "4i", 0.1461, 0, 0.8599], ["Si", "4i", 0.4293, 0, 0.7081], ["O", "4i", 0.0522, 0, 0.7633], ["O", "4i", 0.1313, 0, 0.0683], ["O", "4i", 0.3839, 0, 0.8979], ["O", "4i", 0.4674, 0, 0.2576], ["O", "8j", 0.1004, 0.281, 0.3902], ["O", "8j", 0.1948, 0.219, 0.8018]], "relaxed_in": "r²SCAN", "starting_structure": "a calculated one from the Materials Project"}, "values": {"filled_shells": {"Rb 4p": {"electrons_per_atom": 5.9, "centre_eV": -9.34, "lower_mark_eV": -10.0, "upper_mark_eV": -8.6}, "Si 3p": {"electrons_per_atom": 0.9, "centre_eV": -3.46, "lower_mark_eV": -3.9, "upper_mark_eV": -2.4}, "O 2p": {"electrons_per_atom": 5.3, "centre_eV": -1.85, "lower_mark_eV": -4.2, "upper_mark_eV": -0.4}}, "shares_within_0.3_eV_of_the_valence_band_top_percent": {"O 2p": 98, "the rest": 2}, "shares_within_0.3_eV_of_the_conduction_band_bottom_percent": {"O 2p": 3, "Si 3p": 1, "the rest": 97}, "shares_of_the_highest_filled_state_percent": {"O 2p": 99, "the rest": 1}, "shares_of_the_lowest_empty_state_percent": {"O 2p": 1, "the rest": 99}}, "ground_state": {"method": "r²SCAN", "program": "our DFT code", "energy_above_hull_meV_per_atom": 0, "magnetic_order": "none"}, "notes_on_the_results": {"notes": ["The highest energy at which Rb 4p holds most of the states is −8.37 eV, and the next band begins 2.95 eV above that.", "The rest of the states lies in shells that aren't named, such as most elements' outer s, or in no orbital, as between the atoms. At the conduction-band bottom it is so large that the named shells are a poor description. Most metals' empty p shells aren't projected on, so their neighbours' counts and shares take in part of that weight."]}, "run_times": {"this_property": ["Our DFT code, r²SCAN single point with density of states (36 atoms, 100 k-points, 700-point k-mesh for the density of states): 66 s on 16 vCPUs (AMD EPYC)."]}}